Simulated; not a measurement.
{"formula": "UNi2Al3", "space_group": "P6/mmm", "property": "Bader charges", "method": {"name": "r²SCAN, with Bader's analysis of the density", "program": "our DFT code", "known_error": "In our tests on over 100 crystals, our DFT code's and VASP's mean charges of an element differed by 0.01 e in the median, and by about 0.3 e at most, in perchlorates, where our DFT code's match a calculation with all the electrons."}, "notes": ["A Bader charge is not an oxidation state: in a salt it's usually smaller, and in an alloy it also counts how the atoms share the space.", "Our own script averages the atoms' charges, and gives any maximum of the density on a bond between two like atoms of a non-metal or metalloid to those atoms.", "Electrons between the atoms, as in an electride, count as an atom's unless the density has a maximum there.", "The values leave out spin–orbit coupling.", "The remaining notes are on the crystal's structure and ground state.", "A partly filled 5f shell has several states in r²SCAN, and a calculation can end in one that is up to 0.1 eV per atom above the lowest, with another gap and another ranking of the magnetic orders. In our tests, r²SCAN's volumes for metals with moments on uranium ran from 4% too small to 7% too large.", "DFT can miss strong correlation in the 5f bands of uranium, so the real states at the Fermi level may be quite different.", "r²SCAN can give a metal moments that are too large, or that the real one lacks, and can choose the wrong order."], "caution": "The crystal's structure or ground state is in some doubt; see the notes after the results.", "values": {"mean_charges_e": {"U": 1.37, "Ni": -2.14, "Al": 0.97}, "mean_basin_volumes_Å3": {"U": 21.4, "Ni": 20.2, "Al": 10.7}}, "structure": {"cell": {"a": 5.192, "c": 4.024}, "sites": [["U", "1a", 0, 0, 0], ["Ni", "2c", "1/3", "2/3", 0], ["Al", "3g", 0.5, 0, 0.5]], "relaxed_in": "r²SCAN", "starting_structure": "a measured one from the Crystallography Open Database"}, "ground_state": {"method": "r²SCAN", "program": "our DFT code", "energy_above_hull_meV_per_atom": 4, "magnetic_order": "antiferromagnetic"}, "notes_on_the_results": {"notes": ["The remaining notes are on the crystal's structure and ground state.", "The ground state's moments on uranium are the spins alone, without the orbital moments that spin–orbit coupling brings. The real moments on uranium, and their order, may be quite different, and in many such metals they vanish.", "In its magnetic order, a distortion strains the crystal by up to 0.2%, which is averaged out in the structure that is given."]}, "run_times": {"this_property": ["Our DFT code, r²SCAN single point with Bader charges (12 atoms, 600 k-points, spin-polarised): 46 s on 16 vCPUs (AMD EPYC)."]}}